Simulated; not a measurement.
{"step": "CH2C(CH2)N* → CH2CN* + CH2*", "face": "NiSi₂(111)", "about": "Part of a network of reactions for the thermal atomic layer deposition of NiSi2 on itself. The slab was cut from the crystal at rev-vdW-DF2's lattice (a = 5.437 Å), and is 10.9 Å thick, with its lowest 50% of atoms held and Si outermost. In rev-vdW-DF2 it had the lowest surface energy of 18 endings of 9 low-index faces that aren't polar, each in its smallest cell, at chemical potentials midway between those of the film's equilibria with its two neighbouring solids. In rev-vdW-DF2's tests of this slab with Cl, CO and an adatom, a finer k-mesh than the energies' moved an energy of adsorption by up to 0.02 eV (2.5%), a wider cell (where the site was the same) by 0.009 eV (1.1%), and more held layers by 0.01 eV (1.2%), where the percentages are of those energies' mean size.", "method": "Plane-wave PAW DFT in our DFT code. rev-vdW-DF2 made the structures and vibrations, from starts that learned potentials proposed, and r²SCAN+rVV10, optB88-vdW and RPBE are single points on those structures. optB88-vdW is close kin to rev-vdW-DF2, so their agreement shows little, and RPBE has no dispersion, so it binds large fragments too weakly. A star marks what is adsorbed. Each fragment is alone in its cell on a clean face, where a film that grows is crowded and rough. Energies are electronic, with no zero-point energy unless they say so. The slab is Ni36Si72, with its lowest 54 atoms held, in a cell of 1.15 nm² by 27.5 Å, with a dipole correction. Its k-mesh is 2×2 shifted for structures and 3×3 shifted for energies, which are extrapolated from a Gaussian smearing of 0.2 eV. Each energy had a search for lower electronic states. rev-vdW-DF2's also tested for a magnet, and the other methods have spin only where it found one. Wavenumbers are with the slab held still, so by the reduced mass the stretch of a bond to one of its atoms is too low, by up to about half where that atom is much the lighter. Reactants and products are each at their lowest found, and apart, from runs that aren't among those timed here. Atoms count as bonded within 1.22 times the sum of their covalent radii plus 0.1 Å, and hollows of different stacking aren't told apart.", "search": "The learned potential PET-MAD began 18 scans and 40 guesses with the bonds half made, and refined the lowest, which it also tried at 24 other places. Another learned potential climbed from 32 copies of the lowest tops. DFT tried 2 of the lowest paths, and a lower one may exist. Moves between sites and conformers are taken to be faster than the step. One calculator jumped between all these structures, which is the likely cause of any warning on its trajectory's energy.", "known_errors": ["Against 15 barriers of small molecules on Ru, Rh, Ir and NiAl, derived from measurements (three are those of functionals that match molecular beams, one of them RPBE), the mean absolute error was 0.41 eV (46% of the mean size) in rev-vdW-DF2, 0.50 (55%) in r²SCAN+rVV10, 0.35 (39%) in optB88-vdW and 0.16 (18%) in RPBE. On average rev-vdW-DF2 put the 7 from the gas 0.56 eV (77%) too low, the 5 splittings on the surface 0.29 eV (31%) too low and the 3 recombinations 0.28 eV (22%) too high. In rev-vdW-DF2, 29 differences between them of over 0.2 eV (0.87 on average) were 58% off, and 86% had the right sign. So rev-vdW-DF2 missed our pass mark (0.2 eV and 25%, with differences under 50% off and 85% right in sign). RPBE met it. Trends between faces are barely tested. No measured case had a halogen, a precursor or a large ligand, or was on Mo or a silicide.", "A random 162 steps were searched again on PET-MAD alone, about three times as hard and from another seed. In rev-vdW-DF2 its top was over 0.1 eV lower (about 14% of a typical barrier) in 24, and that much higher in 11. Only 10 of the lower ones were converged saddles that lead to the products, and those were at most 0.5 eV lower.", "As a test of the program alone, VASP made r²SCAN+rVV10 single points on the same structures for 1099 steps of smaller fragments without spin. Its barriers differed from our DFT code's by a mean 0.004 eV (0.6% of their mean size), and by at most 0.03."], "outcome": "The top is a saddle that was converged on DFT's forces, with a negative curvature along its mode. DFT relaxations from its two sides gave the structures before and after it. Those could stop at 0.05 eV/Å, so either may be a shelf and no true minimum.", "top_above_the_reactants_eV": {"rev-vdW-DF2": 1.84, "r²SCAN+rVV10": 1.87, "optB88-vdW": 1.89, "RPBE": 1.9, "range": "0.06 eV, 3% of their mean size (0.05 eV without RPBE)"}, "reaction_energy_eV": {"rev-vdW-DF2": 1.21, "r²SCAN+rVV10": 1.29, "optB88-vdW": 1.2, "RPBE": 1.1, "range": "0.19 eV, 16% of their mean size (0.09 eV without RPBE)", "signs": "agree"}, "rates": {"about": "By transition-state theory, at kT/h over the highest in free energy of the top and the two sides, with no tunnelling, diffusion or count of equivalent paths. Where two fragments meet, a constant is per site, and is to be multiplied by both coverages. The adsorbate's atoms vibrate harmonically on a rigid slab, with imaginary modes and those under 50 cm⁻¹ raised to that, which understates the entropy of what is loosely bound.", "°C": [200, 300, 400], "forward": {"rev-vdW-DF2_zero_point_change_to_the_top_eV": -0.1, "rev-vdW-DF2_prefactor_over_the_top_at_300_°C_per_s": "1.3e+13", "log10_rate_constant_per_s": {"rev-vdW-DF2": [-5.5, -2.2, 0.2], "r²SCAN+rVV10": [-5.9, -2.5, -0.1], "optB88-vdW": [-6.0, -2.6, -0.2], "RPBE": [-6.2, -2.7, -0.3], "range": [0.7, 0.5, 0.5], "range_without_RPBE": [0.5, 0.4, 0.4]}}, "backward": {"rev-vdW-DF2_zero_point_change_to_the_top_eV": 0.0, "rev-vdW-DF2_prefactor_over_the_top_at_300_°C_per_s": "1.2e+12", "log10_rate_constant_per_s": {"rev-vdW-DF2": [5.4, 6.5, 7.3], "r²SCAN+rVV10": [5.8, 6.9, 7.7], "optB88-vdW": [4.8, 6.0, 6.9], "RPBE": [3.6, 5.0, 6.1], "range": [2.2, 1.9, 1.6], "range_without_RPBE": [1.0, 0.9, 0.8]}}}, "in_rev-vdW-DF2": {"apart": {"CH2C(CH2)N*": "C to 1 Si (×2); N to 1 Si", "CH2*": "C to 1 Ni and 1 Si", "CH2CN*": "C to 1 Si; N to 1 Si"}, "along_the_path": {"before": {"eV_against_the_top_on_the_structures_mesh": -1.6, "parting_C1–C4_Å": 1.5, "bonded": "C to 1 Si (×2); N to 1 Si"}, "top": {"eV_against_the_top_on_the_structures_mesh": 0.0, "parting_C1–C4_Å": 2.23, "bonded": "C to 1 Ni and 1 Si; C to 1 Si; N to 1 Si"}, "after": {"eV_against_the_top_on_the_structures_mesh": -0.43, "parting_C1–C4_Å": 2.95, "bonded": "C to 1 Ni and 1 Si; C to 1 Si; N to 1 Si"}}, "at_the_top": {"bonds_to_the_slab_Å": {"C1–Si(s)": [1.85], "C1–Ni(s)": [2.21], "C5–Si(s)": [2.01], "N8–Si(s)": [1.86]}, "own_bonds_Å": {"C1–H2": 1.1, "C1–H3": 1.1, "C4–C5": 1.44, "C5–H6": 1.1, "C5–H7": 1.1, "C4–N8": 1.22}, "bader_charge_e": -1.84, "bader_charges_e": {"C1": -0.91, "H2": 0.04, "H3": 0.03, "C4": 0.78, "C5": -0.44, "H6": 0.07, "H7": 0.06, "N8": -1.47}, "work_function_eV": {"clean": 4.74, "with_it": 4.33}, "d_band_centre_of_the_bonded_atoms_when_clean_eV": -2.67, "largest_move_of_a_slab_atom_Å": 0.13, "wavenumbers_cm-1": "330i 159 175 186 287 314 364 422 539 577 643 716 863 886 943 985 1053 1311 1382 1806 2963 2974 3046 3062", "structure_Å": "C1 0.00 0.00 1.28; H2 -0.42 -0.85 1.84; H3 0.55 0.69 1.93; C4 -1.86 1.09 1.83; C5 -1.35 2.43 1.98; H6 -2.12 3.13 2.34; H7 -0.42 2.50 2.56; N8 -2.84 0.37 1.73; Ni(s) -0.84 0.55 -0.69; Si(s) 1.11 -0.59 -0.08; Si(s) -0.94 2.81 0.05; Si(s) -2.90 -0.47 0.07"}}, "run_times": ["a search for a fragment's poses with the learned potential PET-MAD (116 atoms): 695 s on 16 vCPUs (AMD EPYC).", "a search for a step's saddles with the learned potential PET-MAD (116 atoms): 1,795 s on 16 vCPUs (AMD EPYC).", "rev-vdW-DF2 search for a saddle and its ends in our DFT code, with the learned potential PET-MAD choosing the steps (116 atoms): 635 s on 16 vCPUs (AMD EPYC).", "rev-vdW-DF2 relaxation of a slab in our DFT code (108 atoms): 33 s on 16 vCPUs (AMD EPYC).", "rev-vdW-DF2 single point on a slab in our DFT code, with a search for lower electronic states, 3 runs (108 to 116 atoms): 26 to 1,287 s each on 16 vCPUs (AMD EPYC, Intel Xeon).", "r²SCAN+rVV10 single point on a slab in our DFT code, with a search for lower electronic states, 2 runs (108 to 116 atoms): 128 to 717 s each on 16 vCPUs (AMD EPYC, Intel Xeon).", "optB88-vdW single point on a slab in our DFT code, with a search for lower electronic states, 2 runs (108 to 116 atoms): 47 to 162 s each on 16 vCPUs (AMD EPYC, Intel Xeon).", "RPBE single point on a slab in our DFT code, with a search for lower electronic states, 2 runs (108 to 116 atoms): 45 to 166 s each on 16 vCPUs (AMD EPYC, Intel Xeon).", "searches for saddles and their ends with a learned potential, and not DFT (116 atoms): 14 s on one shared H100.", "rev-vdW-DF2 force constants of an adsorbate by finite differences in our DFT code, 2 runs (116 atoms): 738 to 1,618 s each on 16 vCPUs (Intel Xeon)."]}